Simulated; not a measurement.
{"material": "amorphous In₆₄Zn₂₃W₁₃ oxide", "family": "amorphous oxide semiconductors", "design": {"base": "In", "second": "Zn", "second_percent": 23, "third": "W", "third_percent": 13, "fourth": null, "fourth_percent": 0}, "nominal_atomic_percent": {"In": 24.81, "O": 61.24, "W": 5.04, "Zn": 8.91}, "method": "One cell of this glass, which learned potentials quenched from the melt and DFT then relaxed. One cell's values scatter about the glass's. Springs kept the hot anions from pairing. So fast a quench leaves more disorder than a real glass has, and the composition may really crystallise or unmix. VASP then calculated the cells in r²SCAN+rVV10 at one k-point, without spin. A cell counts as relaxed if no force is over 0.15 eV/Å. A learned potential proposes how the ions follow a strain or a field, and directions in which it slides are pinned. That can leave one cell's modulus a fifth too high. The moduli are Voigt's averages, an upper bound. Neighbours are counted within 1.32 times the cation's usual distance to its three nearest anions, and their means are over the cations. The mean bond length averages each kind of bond's median. The formation energy is from the elements' crystals and molecules, whose runs had their own cutoff and k-meshes, with no correction. The electrons' responses are plain r²SCAN's. ε∞ is from our DFT code, by perturbation theory on a 3×3×3 mesh, with the cells as VASP had relaxed them. The ions' part of κ is VASP's, with Born charges from a finite field at one k-point. The spectrum is VASP's, of independent electrons on a 3×3×3 mesh, with the empty bands raised by HSE06's shift. Tauc's line is fitted where α is 30,000 to 200,000 per cm, and no gap is given where it ends well below the cells' lowest transitions. The index is at 633 nm, from our DFT code's ε∞, with that spectrum's dispersion.", "check_against_measurements": {"summary": "Against measurements on dense films and bulk glasses of oxides and oxynitrides, this method's mean error, and its root-mean-square error in a change, were: density 1% low and 5% (45 cases); Young's modulus 18% low and 21% (29 cases); index 1% high and 3% (34 cases); dielectric constant κ 3% low and 37% (76 cases); Tauc gap 13% low and 23% (31 cases, and 1 with no value). Over amorphous materials of all sorts, they were 1% high and 2% for 50 bond lengths, and 1% high and 13% for 53 coordination numbers. No formation energy or thermal conductivity was compared. Those cases had ε∞ from VASP's finite field at one k-point, so the index and κ with our DFT code's ε∞ haven't been compared with measurements.", "properties": {"density": {"bar": "met", "least_change_taken_as_resolved": "12%"}, "Young's modulus": {"bar": "missed, with an error in a change of 21% (23% among films), against a bar of 11% and 64% for predicting no change", "least_change_taken_as_resolved": "26%"}, "refractive index": {"bar": "missed, with an error in a change of 4.1% among films, against a bar of 3.5% and 19% for predicting no change", "least_change_taken_as_resolved": "7%"}, "dielectric constant κ": {"bar": "missed, with an error in a change of 37% (45% among films), against a bar of 15% and 90% for predicting no change", "least_change_taken_as_resolved": "57%"}, "mean bond length": {"bar": "missed, with an error in a change of 2.7% among films, against a bar of 2% and 22% for predicting no change", "least_change_taken_as_resolved": "4%"}, "mean coordination number": {"bar": "missed, with an error in a change of 13% (15% among films), against a bar of 10% and 69% for predicting no change", "least_change_taken_as_resolved": "17%"}}}, "atoms_in_the_cell": {"In": 24, "O": 60, "W": 5, "Zn": 9}, "density_g_per_cm3": 6.912, "youngs_modulus_gpa": 98.511, "mean_coordination": 5.342, "mean_bond_length_angstrom": 2.093, "formation_energy_ev_per_atom": -1.837, "static_dielectric_constant": 19.339, "refractive_index": 2.191, "tauc_gap_ev": 2.793, "bulk_modulus_gpa": 95.517, "shear_modulus_gpa": 37.087, "electronic_dielectric_constant": 4.541, "hse06_gap_between_levels_at_gamma_ev": 2.73, "failures": [], "structure_from_the_learned_potential": {"cubic_cell_side_angstrom": 10.818, "positions_angstrom": {"In": [[4.048, 1.256, 8.021], [8.234, 5.03, 8.525], [10.624, 9.237, 0.42], [0.939, 6.783, 6.916], [0.277, 3.167, 2.481], [0.854, 7.525, 3.675], [7.746, 8.457, 9.201], [3.527, 1.426, 0.653], [4.091, 7.312, 4.548], [3.286, 2.468, 4.427], [2.666, 4.838, 1.421], [6.577, 2.496, 9.509], [1.734, 9.891, 8.773], [0.429, 4.262, 8.882], [0.675, 1.758, 10.404], [5.359, 10.447, 2.765], [0.751, 0.104, 3.028], [6.076, 9.953, 5.864], [3.183, 8.3, 1.503], [2.497, 9.88, 5.543], [6.537, 2.797, 6.277], [0.449, 1.622, 6.325], [8.435, 1.547, 4.01], [5.669, 3.225, 2.567]], "O": [[10.399, 9.215, 4.635], [9.213, 7.827, 10.546], [0.127, 3.524, 5.695], [4.373, 1.503, 2.652], [8.527, 5.763, 1.387], [6.258, 5.255, 2.795], [7.271, 6.752, 8.2], [5.268, 3.074, 4.642], [6.982, 10.246, 1.383], [10.439, 1.654, 3.751], [8.286, 3.129, 5.25], [2.983, 2.764, 6.668], [5.789, 9.119, 9.058], [9.361, 0.561, 5.996], [10.318, 8.188, 7.271], [0.525, 6.34, 9.917], [5.053, 1.221, 9.989], [4.211, 10.056, 1.028], [2.767, 6.68, 2.938], [3.527, 10.15, 7.372], [1.813, 8.816, 10.724], [7.883, 0.989, 10.02], [1.983, 5.052, 7.604], [2.44, 7.88, 8.155], [7.545, 2.424, 2.194], [5.866, 0.897, 6.865], [1.936, 0.923, 4.786], [4.379, 5.595, 8.624], [2.194, 3.692, 3.151], [3.56, 6.44, 0.337], [10.726, 2.212, 8.369], [8.653, 9.943, 8.007], [2.51, 0.934, 9.506], [5.348, 7.891, 6.205], [6.857, 4.332, 10.381], [9.647, 4.456, 3.488], [1.754, 3.629, 10.406], [7.944, 8.805, 5.786], [7.78, 3.116, 7.93], [9.88, 2.464, 0.875], [4.144, 5.378, 5.819], [0.771, 10.399, 6.889], [8.063, 5.583, 5.669], [10.744, 10.67, 9.777], [2.197, 7.804, 5.434], [8.01, 7.719, 3.024], [7.111, 10.751, 4.069], [0.466, 5.111, 1.48], [6.407, 7.064, 0.377], [5.065, 3.27, 7.905], [4.41, 9.727, 4.522], [10.078, 5.267, 7.422], [9.756, 10.416, 1.918], [5.312, 7.81, 2.776], [10.803, 6.213, 5.048], [10.731, 7.555, 1.766], [9.525, 4.718, 10.166], [1.575, 1.339, 1.492], [4.397, 3.694, 0.933], [1.94, 9.272, 3.036]], "W": [[6.767, 6.813, 2.105], [9.619, 4.704, 5.246], [10.139, 6.2, 0.543], [9.583, 9.527, 6.291], [3.729, 4.543, 7.311]], "Zn": [[5.829, 10.267, 10.587], [2.327, 7.009, 9.827], [8.36, 3.789, 0.846], [7.107, 7.05, 6.307], [5.198, 5.38, 10.492], [8.269, 9.56, 2.828], [8.437, 0.93, 1.019], [9.243, 0.851, 8.687], [4.4, 8.34, 7.948]]}}, "structure_relaxed_by_dft": {"cubic_cell_side_angstrom": 10.786, "positions_angstrom": {"In": [[4.027, 1.252, 8.001], [8.199, 5.005, 8.495], [10.611, 9.223, 0.435], [0.927, 6.771, 6.889], [0.28, 3.164, 2.473], [0.849, 7.495, 3.654], [7.715, 8.44, 9.186], [3.514, 1.441, 0.659], [4.087, 7.277, 4.524], [3.29, 2.454, 4.416], [2.667, 4.819, 1.403], [6.539, 2.493, 9.508], [1.719, 9.852, 8.747], [0.434, 4.249, 8.845], [0.663, 1.743, 10.367], [5.352, 10.399, 2.763], [0.754, 0.104, 3.035], [6.059, 9.918, 5.875], [3.197, 8.276, 1.5], [2.5, 9.839, 5.535], [6.524, 2.814, 6.274], [0.442, 1.618, 6.29], [8.411, 1.534, 4.007], [5.65, 3.21, 2.553]], "O": [[10.366, 9.198, 4.622], [9.203, 7.802, 10.506], [0.147, 3.529, 5.675], [4.363, 1.485, 2.665], [8.483, 5.749, 1.375], [6.209, 5.244, 2.766], [7.239, 6.73, 8.192], [5.274, 3.063, 4.632], [6.973, 10.182, 1.38], [10.415, 1.654, 3.758], [8.294, 3.099, 5.271], [2.986, 2.764, 6.652], [5.768, 9.105, 9.0], [9.326, 0.57, 5.993], [10.274, 8.16, 7.293], [0.537, 6.317, 9.865], [5.024, 1.216, 9.958], [4.195, 10.039, 1.022], [2.757, 6.641, 2.912], [3.516, 10.116, 7.357], [1.823, 8.782, 10.691], [7.841, 0.976, 9.997], [1.974, 5.039, 7.567], [2.418, 7.851, 8.12], [7.524, 2.406, 2.193], [5.835, 0.914, 6.841], [1.939, 0.915, 4.783], [4.38, 5.643, 8.556], [2.198, 3.685, 3.147], [3.582, 6.418, 0.329], [10.691, 2.211, 8.329], [8.598, 9.932, 7.979], [2.487, 0.927, 9.476], [5.328, 7.862, 6.186], [6.837, 4.34, 10.344], [9.606, 4.44, 3.468], [1.764, 3.613, 10.367], [7.92, 8.764, 5.772], [7.776, 3.069, 7.933], [9.85, 2.449, 0.873], [4.139, 5.359, 5.761], [0.755, 10.354, 6.867], [7.991, 5.52, 5.673], [10.691, 10.632, 9.74], [2.188, 7.768, 5.407], [7.991, 7.674, 3.06], [7.088, 10.711, 4.07], [0.476, 5.113, 1.471], [6.412, 7.09, 0.355], [5.052, 3.293, 7.898], [4.398, 9.697, 4.518], [10.034, 5.254, 7.389], [9.729, 10.387, 1.933], [5.292, 7.803, 2.747], [10.734, 6.215, 5.029], [10.688, 7.538, 1.763], [9.5, 4.702, 10.134], [1.564, 1.331, 1.494], [4.376, 3.643, 0.915], [1.936, 9.238, 3.015]], "W": [[6.765, 6.796, 2.085], [9.581, 4.686, 5.234], [10.102, 6.188, 0.516], [9.555, 9.501, 6.291], [3.722, 4.544, 7.268]], "Zn": [[5.806, 10.234, 10.549], [2.342, 6.979, 9.793], [8.337, 3.774, 0.862], [7.08, 7.019, 6.289], [5.204, 5.418, 10.414], [8.257, 9.516, 2.852], [8.413, 0.907, 1.019], [9.179, 0.9, 8.629], [4.383, 8.269, 7.932]]}}, "run_times": ["melt and quench on the learned potential PET-MAD-S 1.6, 6 runs (98 to 103 atoms): 2,505 to 5,281 s each on 16 vCPUs (AMD EPYC, Intel Xeon).", "r²SCAN response to a field in our DFT code, 4 runs (98 to 103 atoms): 30 to 40 s each on one H100."]}